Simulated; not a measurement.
{"formula": "Pb3O2(SO3)", "space_group": "Cmc2_1", "property": "electric field gradients and quadrupole couplings", "method": {"name": "r²SCAN+rVV10", "program": "dft", "known_error": "In our tests on 74 crystals, 83 quadrupole couplings of various elements lay typically 10% from the measured ones, and within 25% four times in five, though small ones can be far off."}, "notes": ["The gradients are for atoms at rest. Vzz is the tensor's principal value of largest size. A coupling is the size of eQVzz/h, for the isotope's tabulated quadrupole moment Q (Stone, IAEA, INDC(NDS)-0833, 2021). A site's number counts its element's sites in the structure's order.", "Spin–orbit coupling is left out, which can move the gradients at and beside Pb. In our tests it moved some heavy elements' by next to nothing, and Bi's in Bi₂Se₃ by over half.", "We haven't compared a gradient at Pb1 and Pb2 with measurement, so the known error doesn't cover it.", "The remaining notes are on the crystal's structure and ground state.", "The gap in r²SCAN+rVV10 is typically 20 to 30% too narrow, by our tests.", "With spin–orbit coupling a gap in r²SCAN+rVV10 is usually too narrow, so it needn't be nearer the real one than the gap without."], "values": {"sites": {"Pb1": {"Vzz_1e21_V_per_m2": -21.8, "asymmetry": 0.2}, "Pb2": {"Vzz_1e21_V_per_m2": -54.0, "asymmetry": 0.75}, "S": {"Vzz_1e21_V_per_m2": -19.7, "asymmetry": 0.06, "isotope": "33S", "quadrupole_coupling_size_MHz": 33.1, "highest_NQR_line_MHz": 16.6}, "O1": {"Vzz_1e21_V_per_m2": 12.0, "asymmetry": 0.23, "Vzz_axis": "towards a neighbouring S", "isotope": "17O", "quadrupole_coupling_size_MHz": 7.41, "highest_NQR_line_MHz": 2.2}, "O2": {"Vzz_1e21_V_per_m2": 12.1, "asymmetry": 0.23, "Vzz_axis": "towards a neighbouring S", "isotope": "17O", "quadrupole_coupling_size_MHz": 7.52, "highest_NQR_line_MHz": 2.23}, "O3": {"Vzz_1e21_V_per_m2": 1.99, "asymmetry": 0.43, "Vzz_axis": "at 21° to its shortest bond (to Pb)", "isotope": "17O", "quadrupole_coupling_size_MHz": 1.23, "highest_NQR_line_MHz": 0.357}}}, "structure": {"cell": {"a": 10.174, "b": 10.622, "c": 5.728}, "sites": [["Pb", "4a", 0, 0.118, 0], ["Pb", "8b", 0.2436, 0.3865, -0.002], ["S", "4a", 0, 0.3638, 0.4426], ["O", "4a", 0, 0.2252, 0.5156], ["O", "8b", 0.1213, 0.4198, 0.5661], ["O", "8b", 0.1385, 0.0018, 0.7567]], "relaxed_in": "r²SCAN+rVV10", "starting_structure": "a guess, made by putting other elements into another crystal's structure, and relaxing or resizing it with learned potentials"}, "ground_state": {"method": "r²SCAN+rVV10", "program": "dft", "energy_above_hull_meV_per_atom": 59, "magnetic_order": "none"}, "notes_on_the_results": {"notes": ["By Löwdin's projections, O1's p orbital along the axis of Vzz holds 1.42 electrons, and the two across it 1.77 each on average; O2's p orbital along the axis of Vzz holds 1.42 electrons, and the two across it 1.78 each on average; O3's p orbital along the axis of Vzz holds 1.62 electrons, and the two across it 1.68 each on average. These counts move charge from anions to cations, so they compare only between sites with like neighbours, and to about 0.03 electron. In our tests such counts followed large changes of a gradient, but not always those of about 10%."]}, "run_times": {"this_property": ["r²SCAN+rVV10 single point with electric field gradients (18 atoms, 128 k-points): 19 s on 16 vCPUs (Intel Xeon).", "r²SCAN+rVV10 single point (18 atoms, 128 k-points): 25 s on 16 vCPUs (Intel Xeon).", "Together these used 12 vCPU-minutes."]}}